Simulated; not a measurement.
{"formula": "RbAgBiCl6", "space_group": "C2", "property": "magnetic ground state among collinear orders", "method": {"name": "r²SCAN+rVV10", "program": "dft", "known_error": "On insulators without a U in our tests, it told rightly whether a magnet has a net moment or is an antiferromagnet in 124 of 135, missed measured ordered moments by 0.4 μB on average, and gave an order to 9 of 22 that really have none. Its competing phases and elements may have used any of our builds. Put on one zero, their energies agreed within 0.13 meV per atom in nine of ten, but about one magnetic run in fifty ended in another state."}, "notes": ["The moments are spins alone, and a site's is that within a sphere whose radius is about 0.4 of its atom's shortest bond.", "A label such as Cl1 counts that element's sites, in the structure's order.", "The values with spin–orbit coupling rest on a further run, with no atom moved and the spins started along c. All the others leave it out.", "Without a U, the gap in r²SCAN+rVV10 of a compound with moments on an open d shell can be several times too narrow."], "caution": "Some of these results are doubtful; see the notes after them.", "structure": {"cell": {"a": 7.15, "b": 11.685, "c": 6.902, "beta": 93.79}, "sites": [["Rb", "2a", 0, 0, 0], ["Ag", "2b", 0, 0.3215, 0.5], ["Bi", "2b", 0, 0.6617, 0.5], ["Cl", "4c", 0.1187, 0.4707, 0.7277], ["Cl", "4c", 0.1781, 0.7988, 0.7471], ["Cl", "4c", 0.1781, 0.1742, 0.696]], "relaxed_in": "r²SCAN+rVV10", "starting_structure": "a calculated one from the Alexandria database"}, "values": {"magnetic_order": "antiferromagnetic", "kind_of_order_is_decided_in_this_method": false, "net_moment_μB_per_formula_unit": 0.0, "site_moments_μB": {"Ag": [0.4, -0.4], "Cl1": [0.13, -0.13], "Cl3": [0.11, -0.11]}, "with_spin_orbit": {"sizes_of_spin_moments_μB": {"Ag": 0.4}}, "without_it_on_the_same_k_points": {"sizes_of_spin_moments_μB": {"Ag": 0.4}}, "list_of_orders": [{"order": "the ground state's order (spins opposed in all of the Ag–Ag pairs at 6.85 Å and all at 6.90 Å)", "energy_meV_per_magnetic_atom": -0.8}, {"order": "spins opposed in all of the Ag–Ag pairs at 6.85 Å and none at 6.90 Å", "energy_meV_per_magnetic_atom": -0.8}, {"order": "spins opposed in half of the Ag–Ag pairs at 6.85 Å and none at 6.90 Å", "energy_meV_per_magnetic_atom": -0.6}, {"order": "spins opposed in none of the Ag–Ag pairs at 6.85 Å and all at 6.90 Å", "energy_meV_per_magnetic_atom": -0.6}, {"order": "parallel spins", "energy_meV_per_magnetic_atom": 0}]}, "ground_state": {"method": "r²SCAN+rVV10", "program": "dft", "energy_above_hull_meV_per_atom": 66}, "notes_on_the_results": {"notes": ["By their coarse meshes of k-points, the list's energies can be several meV off.", "The lowest orders that were compared lie within 1 meV per magnetic atom of each other, so in this method the crystal would order only below about 10 K, if at all, unless other pairs of spins couple more strongly.", "The magnetic order is undecided, since the lowest states are too close to rank with confidence. One of them has a net moment of 1.0 μB per formula unit, and the values are for another. Spins are opposed in all of the Ag–Ag pairs at 6.85 Å and in all at 6.90 Å. With its spins parallel, the net moment is 1.00 μB per formula unit, which counts the spin outside the spheres too.", "This is the lowest state found from seven collinear starts. The list's distances and energies, per Ag, are from rougher runs with fewer k-points, on the structure relaxed from parallel spins. With the full k-points, and relaxed only where that promised a gain, this state lies 0.8 meV per Ag below parallel spins. Relaxing this order promised next to no gain, so its structure is the one to which the parallel start relaxed. The gap depends on the order: in r²SCAN+rVV10 and on the same k-points, another state, with a net moment of 1.0 μB per formula unit, has a gap that is 0.11 eV narrower. The list leaves out further states, from −0.6 up."]}}